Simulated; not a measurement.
{"formula": "MnPd7P2", "space_group": "I4/mmm", "property": "magnetocrystalline anisotropy and orbital moments", "method": {"name": "r²SCAN with spin–orbit coupling, in the projected form, by second variation, summed by tetrahedra", "program": "dft", "known_error": "On 20 ferromagnetic metals in our tests, given their measured structures and orders, it had the measured easy direction for 16 and the anisotropy constant within a factor of two for 10, but another order can reverse its sign. r²SCAN has no unique form for spins that can tilt. On 60 random magnets with small cells, in the DFT code but with smearing, older PAW data and coarser k-meshes, the spin–orbit part in its multicollinear form, which we trust less, differed from the projected form's by a median of 21%, and had the other sign for 6. In the projected form, second variation came within 10% of self-consistent runs for 56 of the 58 of those that had both."}, "notes": ["The anisotropy is for 0 K, and includes the dipolar energy. We haven't tested the orbital moments against measurements.", "An element's sites are numbered as they come in the structure.", "The remaining notes are on the crystal's structure and ground state.", "r²SCAN can give a metal moments that are too large, or that the real one lacks, and can choose the wrong order."], "values": {"anisotropy_constant_MJ_per_m3": -0.12, "anisotropy_energy_meV_per_magnetic_atom": -0.12, "easy_plane_at_right_angles_to": "c", "direction_is_clear_of_the_k_point_error": true, "field_that_turns_it_out_of_the_plane_T": 0.85, "spin_magnetisation_T": 0.36, "orbital_moments_μB": {"spins along c": {"Mn": 0.013, "Pd1": 0.009, "Pd2": 0.003}, "spins along a": {"Mn": 0.013, "Pd1": 0.008, "Pd2": 0.001}}}, "structure": {"cell": {"a": 3.94, "c": 19.409}, "sites": [["Mn", "2a", 0, 0, 0], ["Pd", "2b", 0, 0, 0.5], ["Pd", "4d", 0, 0.5, 0.25], ["Pd", "8g", 0, 0.5, 0.1035], ["P", "4e", 0, 0, 0.3292]], "relaxed_in": "r²SCAN", "starting_structure": "a calculated one from the Alexandria database"}, "ground_state": {"method": "r²SCAN", "program": "dft", "energy_above_hull_meV_per_atom": 16, "magnetic_order": "ferromagnetic"}, "notes_on_the_results": {"notes": ["Spin–orbit coupling is added to the collinear state by second variation. In r²SCAN the spin moments within atomic spheres are Mn 4.31, Pd1 0.14, Pd3 0.06 μB.", "The spins lie in the plane at right angles to c. Along c they cost 0.116 meV per magnetic atom more, so K = −0.123 MJ/m³, to within about 0.022 from the k-points and how they are summed.", "In meV per magnetic atom, the energy along a less that along c is made of −0.062 from spin–orbit coupling in second variation with smearing, +0.026 from removing the smearing and −0.080 from the dipolar fields between the atoms (without a sample's shape). Half the change in each element's spin–orbit energy is Mn +0.028, Pd −0.093, P −0.001. That splits what two elements cause together equally between them, and would add up to the first part if second order were exact.", "Orbital moments are means over a site's atoms, projected on orthogonalised (Löwdin) atomic orbitals, in second variation, and positive where parallel to the atom's spin.", "As a magnet it has no easy axis, and so no magnetic hardness.", "The dipolar part is summed over the spin density of the run without spin–orbit coupling. It leaves out each atom's field on itself, taking an atom to be all the points that lie nearest to it.", "In its projected form, r²SCAN sees the spin density only along the direction that is being tested, so a tilt of the spins away from that direction has no exchange field.", "The finest k-mesh has 2,304 points. The directions' energies are summed on it by tetrahedra, which have no smearing but converge more slowly with the k-mesh. The density, the spin and orbital moments and the elements' shares have a Gaussian smearing of 0.1 eV. The PAW data and the cutoff, of 528 eV, are the defaults of the DFT code."]}, "run_times": {"this_property": ["r²SCAN single point (10 atoms, 288 k-points, spin-polarised): 22 s on 4 vCPUs (Intel Xeon).", "NumPy and SciPy, dipolar sum over the spin density: 6 s on 4 vCPUs (Intel Xeon).", "r²SCAN single point with force-theorem magnetic anisotropy, continued from the converged state (10 atoms, 288 k-points, 2,304-point k-mesh for the non-self-consistent bands, spin-polarised): 3.3 min on 4 vCPUs (Intel Xeon).", "Together these used 15 vCPU-minutes."]}}